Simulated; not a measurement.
{"formula": "Ba4MgSi2N6", "space_group": "Fddd", "property": "point defect", "of": {"defect": "Si on Mg's site"}, "method": {"name": "HSE06 supercell at one k-point, with the atoms held where r²SCAN left them after a search in PBEsol, and corrected for its size", "program": "VASP 6.6.1, with our DFT code for the band gap and the permittivities, and pydefect 0.10.1 for the correction", "known_error": "This sort of defect wasn't checked systematically, but donors' levels deeper than 0.1 eV were 0.3 eV from measured ones on average, and anion vacancies' 0.5 eV."}, "notes": ["Charges from +2 to 0 were calculated, in a supercell of 78 atoms whose images lie 11.4 Å apart. There, at one mean-value k-point, away from Γ, VASP relaxed nine defect structures with PBEsol, and then, with r²SCAN, the best at each charge that the defect held. A relaxation stops, often at its first step in the second functional, once it is predicted to gain under 4 meV more in the first or 8 meV in the second, and that gain is counted. One that runs out of steps may have up to 50 meV left. The size correction (after Kumagai and Oba) uses a static permittivity of 19 to 26 by axis.", "Only the nearest neighbours are listed, so longer bonds may be left out.", "The remaining notes are on the crystal's structure and ground state.", "The gap in r²SCAN is typically 20 to 30% too narrow, by our tests."], "caution": "Some of these results are doubtful; see the notes after them.", "values": {"host_band_gap_eV": 2.56, "stable_charges": [2, 0], "further_charges_may_be_stable": true, "transition_levels": [{"charges": "+2/0", "above_valence_band_eV": 1.68, "below_conduction_band_eV": 0.87}]}, "structure": {"origin_choice": 2, "cell": {"a": 7.89, "b": 11.363, "c": 20.414}, "sites": [["Ba", "16g", 0.125, 0.125, 0.2938], ["Ba", "16g", 0.125, 0.125, 0.4749], ["Mg", "8a", 0.125, 0.125, 0.125], ["Si", "16e", 0.4671, 0.125, 0.125], ["N", "16f", 0.125, 0.5099, 0.125], ["N", "32h", 0.0855, 0.3705, 0.4431]], "relaxed_in": "r²SCAN", "starting_structure": "a calculated one from the Materials Project"}, "ground_state": {"method": "r²SCAN", "program": "our DFT code", "energy_above_hull_meV_per_atom": 0, "magnetic_order": "none"}, "notes_on_the_results": {"notes": ["VASP then ran HSE06 on three of the defect's structures and on the perfect cell, with the atoms held. Those are the states that were stable in r²SCAN or might become so, and the hybrid hasn't tested any other charge. The valence-band top is the perfect cell's highest level, moved by r²SCAN's step from its k-point to the true top, and the gap of 2.6 eV is HSE06's by our DFT code.", "As the Fermi level rises through the gap, the defect's charge goes from +2 to 0. (+2/0) lies 1.68 eV above the valence-band top and 0.87 eV below the conduction-band bottom. It takes more than one electron at once, but there the charge +1 lies 0.04 eV higher, so near that a negative U isn't shown. No negative state was found to be stable in the gap.", "Counting from the valence-band top, the study from r²SCAN's energies, in the same gap, has (+2/+1) at 1.66 eV; (+1/0) at 1.71 eV.", "At a charge of +2, it has 4 N at 1.83 Å, where Mg had 4 N at 2.17 Å. At a charge of 0, it has 3 N at 1.81 to 1.88 Å, where Mg had 4 N at 2.17 Å (of which 1 N is now 3.06 Å away), and lies 0.6 Å off the site.", "No run was made at a negative charge, since the search stops where PBEsol shows no level of the defect's own for more electrons, so such a state isn't ruled out.", "HSE06 often makes so wide a gap too narrow, by a few tenths of an eV or, in the widest, by over 2 eV, so levels may lie further from one edge or both than is given, and one just inside the true gap may be missed."]}, "run_times": {"this_property": ["Our DFT code, r²SCAN single point (26 atoms, 24 k-points): 19 s on 4 vCPUs (AMD EPYC).", "Our DFT code, HSE06 single point with band energies (26 atoms, 24 k-points, bands at 3 k-points): 3.1 min on 16 vCPUs (AMD EPYC).", "Our DFT code, r²SCAN single point with band energies (26 atoms, 63 k-points, bands at 4 k-points): 8 s on 16 vCPUs (AMD EPYC).", "Our DFT code, r²SCAN DFPT Γ-point phonons, permittivity and Born charges with their ground state (26 atoms, 45 k-points, further k-points of its own for the field's response): 74 s on 16 vCPUs (AMD EPYC).", "pydefect, finite-size charge corrections, 9 runs: 2 to 4 s each on 4 vCPUs (AMD EPYC), summing to 24 s.", "Its runs, timed or not, include those on the perfect crystal, and the semilocal search for the defect's structures."]}}